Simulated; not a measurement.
{"formula": "Pb2AuNpO8", "space_group": "C2/m", "property": "band gap", "method": {"name": "HSE06, without phonons or spin–orbit coupling", "program": "dft", "known_error": "In our tests HSE06 left no gap in two magnets that are measured to have one of about 1 eV or more."}, "notes": ["The calculation keeps the crystal's symmetry, so it could miss a gap that needs orbitals or charges to order, or atoms to pair.", "The remaining notes are on the crystal's structure and ground state.", "A partly filled 5f shell has several states in r²SCAN, and a calculation can end in one that is up to 0.1 eV per atom above the lowest, with another gap and another ranking of the magnetic orders.", "The ground state's moments on neptunium are the spins alone, without the orbital moments that spin–orbit coupling brings. The real moments on neptunium, and their order, may be quite different, or they may vanish.", "r²SCAN puts the filled 5f levels of neptunium too high and the empty ones too low, which can close a gap, and then makes its magnetic order unreliable.", "Without a U, r²SCAN can turn an insulating oxide or halide with moments into a metal.", "r²SCAN can give a metal moments that are too large, or that the real one lacks, and can choose the wrong order."], "caution": "The crystal's structure or ground state is in some doubt; see the notes after the results.", "values": {"band_gap_eV": 0.0}, "structure": {"cell": {"a": 7.356, "b": 6.939, "c": 6.941, "beta": 97.67}, "sites": [["Pb", "4i", 0.4682, 0, 0.2424], ["Au", "2a", 0, 0, 0], ["Np", "2c", 0, 0, 0.5], ["O", "4g", 0, 0.295, 0], ["O", "4h", 0, 0.3067, 0.5], ["O", "4i", 0.1659, 0, 0.2516], ["O", "4i", 0.2115, 0, 0.6808]], "relaxed_in": "r²SCAN", "starting_structure": "a calculated one from the Alexandria database"}, "ground_state": {"method": "r²SCAN", "program": "dft", "energy_above_hull_meV_per_atom": 85, "band_gap_eV": 0.0, "band_gap_with_spin_orbit_eV": 0.0, "magnetic_order": "ferromagnetic", "kind_of_order_is_decided_in_this_method": false}, "notes_on_the_results": {"notes": ["Neither spin has a gap at the Fermi level in HSE06.", "The remaining notes are on the crystal's structure and ground state.", "The magnetic order is undecided, since the lowest states are too close to rank with confidence."]}, "run_times": {"this_property": ["HSE06 single point with band energies, 2 runs (12 atoms, 96 k-points, bands at 4 k-points, spin-polarised): 4.9 min each on 16 vCPUs (Intel Xeon).", "PBEsol+U single point, 3 runs (12 atoms, 18 k-points, spin-polarised): 13 to 41 s each on 4 vCPUs (Intel Xeon), summing to 70 s.", "PBEsol+U search for the lowest filling of the orbitals (12 atoms, 18 k-points, spin-polarised, light settings): 22 s on 4 vCPUs (Intel Xeon).", "Together these used 2.7 vCPU-hours."]}}